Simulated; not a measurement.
{"fragment": "WCl6", "formula": "WCl6", "covered_by": "W*, 23 in the cell, or 18.5 a nm²", "face": "tetragonal WSi₂(112)", "about": "Part of a network of reactions for the thermal atomic layer deposition of WSi2 on itself. The slab was cut from the crystal at rev-vdW-DF2's lattice (a = 3.226, c = 7.858 Å), and is 8.4 Å thick, with its lowest 57% of atoms held and Si outermost. In rev-vdW-DF2 it had the lowest surface energy of 19 endings of 9 low-index faces that aren't polar, each in its smallest cell, at chemical potentials midway between those of the film's equilibria with its two neighbouring solids. In rev-vdW-DF2's tests of this slab with Cl, CO and an adatom, a finer k-mesh than the energies' moved an energy of adsorption by up to 0.005 eV (0.3%), a wider cell (where the site was the same) by 0.04 eV (2.4%), and more held layers by 0.09 eV (5.5%), where the percentages are of those energies' mean size. Its outer atoms shift off their symmetric places, in patterns that lie within 0.02 eV a cell of one another. The film is taken to be this form of the crystal, though it may grow in another, or be amorphous.", "method": "Plane-wave PAW DFT in our DFT code. rev-vdW-DF2 made the structures and vibrations, from starts that learned potentials proposed, and r²SCAN+rVV10, optB88-vdW and RPBE are single points on those structures. optB88-vdW is close kin to rev-vdW-DF2, so their agreement shows little. RPBE has no dispersion, so it binds large fragments too weakly, to the slab and to each other. A star marks what is adsorbed. Energies are electronic, with no zero-point energy unless they say so. PET-MAD ran with D3 dispersion. The slab is W24Si60, with its lowest 48 atoms held, in a cell of 1.24 nm² by 30 Å, with a dipole correction. Its k-mesh is 2×2 shifted for structures and 3×3 for energies, which are extrapolated from a Gaussian smearing of 0.2 eV. Each energy had a search for lower electronic states. rev-vdW-DF2's also tested for a magnet, and the other methods have spin only where it found one. In a bond or a structure the slab's atoms are marked (s) and the layer's (l), and z is from the slab's highest atom under the layer alone. Atoms count as bonded within 1.22 times the sum of their covalent radii plus 0.1 Å, and hollows of different stacking aren't told apart. Wavenumbers are with the slab held still, so by the reduced mass the stretch of a bond to one of its atoms is too low, by up to about half where that atom is much the lighter. The layer is held still too, so the stretch of a heavy atom's bond to one of its light atoms can be several times too low. The layer serves as the surface. Its atoms stay near their places in the lowest arrangement found in which all touch the slab, and none of the slab's moves by over about 1.8 Å. Each energy is taken against that layer alone. Whatever the equation names is added to the whole layer. Whether such a layer would form, or last at a process's temperature, isn't tested here.", "the_layer_alone_in_rev-vdW-DF2": {"copies_by_their_bonds": {"W to 1 Si": 8, "W to 5 Si and 2 W": 5, "W to 2 Si": 4, "W to 3 Si and 1 W": 3, "W to 2 Si and 1 W": 2, "W to 5 Si and 1 W": 1}, "contacts_of_bonding_length_between_copies": {"W–W": 73}}, "known_errors": ["Against 9 binding energies of H, O and small molecules on Ru, Rh and Ir, derived from measurements, the mean absolute error was 0.33 eV (29% of the mean size) in rev-vdW-DF2, 0.49 (43%) in r²SCAN+rVV10, 0.33 (29%) in optB88-vdW and 0.29 (25%) in RPBE. In rev-vdW-DF2, all of them were too strong. RPBE's error is mostly that of NH₃ and two alkanes, which it binds too weakly or not at all. In rev-vdW-DF2, 7 differences between them of over 0.2 eV (0.61 on average) were 25% off, and 100% had the right sign. So rev-vdW-DF2 missed our pass mark (0.2 eV and 25%, with differences under 50% off and 85% right in sign). Trends between faces are barely tested. No measured case had a halogen, a precursor or a large ligand, or was on Mo or a compound.", "In all 26 whole reactions that were checked against tabulated enthalpies (of metal halides, carbonyls and RuO₄), all four methods put the way from the gaseous precursor to the film too far uphill, by a mean 1.6 to 1.9 eV a molecule (47% to 57% of the mean size). Their spread doesn't show this error, and how it's shared among the steps is unknown.", "That check is of clean faces. Among spectators only two values were checked, water's binding among O on Ru and CO's barrier to burning among O on Rh (with 0.44 of a layer, against the measured 0.5), and the mean absolute error was 0.18 eV (20% of the mean size) in rev-vdW-DF2, 0.33 (37%) in r²SCAN+rVV10, 0.18 (21%) in optB88-vdW and 0.27 (30%) in RPBE. These are too few for a pass.", "A lower arrangement may exist. A fragment that is no step's reactant has seldom had such a start.", "Of 161 random states and tops on covered faces, a search twice as long from another seed found one lower by over 0.1 eV for 29 (18%), by 1.12 eV at most, and only a higher one for 25. It found one for 1 of the 2 that had none.", "In 14 random cases with no spin in the narrower cells, VASP's r²SCAN+rVV10 gave the saddles' heights over their two ends within 0.008 eV of this program's on average (1.0% of their mean size), and 0.04 eV at worst."], "search": "The learned potential PET-MAD relaxed 112 starts, and then 96 changes to the lowest. The starts brought the free molecule down onto the layer, and as that could bond its centre to the surface, 72 more were docked. Another learned potential relaxed the lowest again, with more starts. DFT relaxed 5 of the proposed structures.", "reaction": "WCl6(g) → WCl6*", "its_energy_eV": {"covered": {"rev-vdW-DF2": -5.53, "r²SCAN+rVV10": -6.55, "optB88-vdW": -5.63, "RPBE": -4.04, "range": "2.51 eV, 46% of their mean size (1.02 eV without RPBE)", "signs": "agree"}}, "in_rev-vdW-DF2": {"bonded": "W to 1 W; Cl to 1 W (×3); Cl to 2 W", "bonds_to_the_slab_Å": {"W1–W(l)": [3.39], "Cl2–W(l)": [2.4], "Cl4–W(l)": [2.33], "Cl5–W(l)": [2.4], "Cl7–W(l)": [2.4, 2.62]}, "own_bonds_Å": {"W1–Cl2": 2.52, "W1–Cl3": 2.34, "W1–Cl4": 2.61, "W1–Cl5": 2.51, "W1–Cl6": 2.34, "W1–Cl7": 2.5}, "bader_charge_e": -1.55, "bader_charges_e": {"W1": 1.62, "Cl2": -0.55, "Cl3": -0.46, "Cl4": -0.55, "Cl5": -0.56, "Cl6": -0.46, "Cl7": -0.59}, "work_function_eV": {"the_layer_alone": 4.53, "with_it": 5.56}, "moment_of_the_cell_μB": 1.66, "wavenumbers_cm-1": "30 38 48 56 65 80 115 120 132 142 151 182 189 198 211 259 270 292 311 334 351", "structure_Å": "W1 0.00 0.00 5.32; Cl2 2.44 0.34 4.79; Cl3 0.89 -1.10 7.18; Cl4 0.26 -2.53 4.71; Cl5 -2.42 -0.57 5.01; Cl6 -0.87 1.39 6.98; Cl7 -0.12 2.26 4.25; W(l) -0.13 1.15 2.13; W(l) 2.82 0.01 2.44; W(l) -0.13 -3.02 2.47; W(l) -3.18 -0.81 2.75; W(l) -1.60 3.52 2.50"}, "notes": ["So that value says nothing of the layer's effect, and isn't given."], "doubts": ["Some of these results are doubtful; see the notes after them."], "notes_on_the_results": {"doubts": ["In rev-vdW-DF2 3 of 5 starts of WCl6* didn't stay as they were. The lowest of those became WCl2* + 4 Cl*, 6.49 eV below the given state, which may be short-lived.", "On PET-MAD 49 of 112 starts of WCl6* broke up, so it may split as it lands. Its state is only the lowest that stayed whole.", "The layer itself may not last. In rev-vdW-DF2 a structure of it in which a copy rose out of contact with the slab lay 0.14 eV lower, and was set aside."]}, "run_times": ["a search for a fragment's layers with the learned potential PET-MAD (112 atoms): 5,081 s on 16 vCPUs (AMD EPYC).", "anneals by molecular dynamics, and relaxations with a learned potential, and not DFT (107 atoms): 39 s on one shared H100.", "relaxations with a learned potential, and not DFT, 2 runs (107 to 114 atoms): 2 to 40 s each on one shared H100.", "rev-vdW-DF2 relaxation of a slab in our DFT code, 10 runs (107 to 114 atoms): 101 to 2,922 s each on 16 vCPUs (AMD EPYC).", "rev-vdW-DF2 single point on a slab in our DFT code, with a search for lower electronic states, 3 runs (107 atoms): 38 to 632 s each on 16 vCPUs (AMD EPYC).", "a search for a fragment's poses with the learned potential PET-MAD (114 atoms): 2,123 s on 16 vCPUs (AMD EPYC).", "r²SCAN+rVV10 single point on a slab in our DFT code, with a search for lower electronic states (107 atoms): 255 s on 16 vCPUs (AMD EPYC).", "optB88-vdW single point on a slab in our DFT code, with a search for lower electronic states (107 atoms): 81 s on 16 vCPUs (AMD EPYC).", "RPBE single point on a slab in our DFT code, with a search for lower electronic states (107 atoms): 72 s on 16 vCPUs (AMD EPYC).", "rev-vdW-DF2 single point on a slab in our DFT code, with a search for lower electronic states (114 atoms): 344 s on 32 vCPUs (Intel Xeon).", "rev-vdW-DF2 force constants of an adsorbate by finite differences in our DFT code, 2 runs (114 atoms): 768 to 1,095 s each on 16 vCPUs (AMD EPYC).", "r²SCAN+rVV10 single point on a slab in our DFT code, with a search for lower electronic states (114 atoms): 1,186 s on 32 vCPUs (Intel Xeon).", "optB88-vdW single point on a slab in our DFT code, with a search for lower electronic states (114 atoms): 241 s on 32 vCPUs (AMD EPYC).", "RPBE single point on a slab in our DFT code, with a search for lower electronic states (114 atoms): 182 s on 32 vCPUs (AMD EPYC)."]}